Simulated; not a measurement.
{"formula": "AgNi(CO3)2", "space_group": "C2/c", "property": "surface energy and band edges", "of": {"face": "(2 2 -1)", "termination": "O, with O at 0.32 Å and 2 O at 0.48 Å beneath it as cut"}, "method": {"name": "r²SCAN+U (U = 2.4 eV on Ni) on a slab", "program": "dft", "known_error": "Magnets with a gap are untested, and on ten faces of other crystals ionisation energies were on average 0.8 eV too low in r²SCAN and 0.4 eV off in HSE06, and up to 1.7 and 1.1 too low. No slab in those tests had a U."}, "notes": ["The slab was started in the crystal's magnetic order, and no other was tried at the face.", "The moments are sizes, for each element's outermost atoms, however deep those lie. Each is within a sphere whose radius is about 0.4 of its atom's shortest bond, so a change in that bond at the face changes the value by that alone.", "The cut breaks 5.5 Ag–O (2.33 to 2.40 Å) and 5.5 Ni–O (2.13 to 2.16 Å) bonds per nm², for the two new faces together.", "With a U, the d or f electrons at a face may have several states, and no other was sought.", "The slab is bare and stoichiometric. A learned potential (PET-OMat) chose its cut and starting positions, from which r²SCAN+U relaxed it, with its middle held. A reconstruction may have been missed.", "The remaining notes are on the crystal's structure and ground state.", "r²SCAN+U can choose the wrong magnetic order, or give one to a crystal that really has none."], "caution": "The crystal's structure or ground state is in some doubt; see the notes after the results.", "values": {"surface_energy_J_per_m2": 0.24, "ionisation_energy_eV": 6.62, "electron_affinity_eV": 6.13, "gap_at_face_eV": 0.49, "tensile_surface_stress_averaged_over_directions_N_per_m": 1.6, "outer_atoms_move_out_from_slab_middle_A": {"O": -0.19}, "moment_within_spheres_of_topmost_atoms_μB": {"Ni": 1.71, "Ag": 0.3}, "their_moment_within_spheres_in_the_crystal_μB": {"Ni": 1.74, "Ag": 0.35}}, "structure": {"cell": {"a": 7.752, "b": 9.583, "c": 5.886, "beta": 105.93}, "sites": [["Ag", "4e", 0, 0.1214, 0.25], ["Ni", "4e", 0, 0.5891, 0.25], ["C", "8f", 0.2448, 0.1501, 0.7518], ["O", "8f", 0.1181, 0.4148, 0.1156], ["O", "8f", 0.1285, 0.0758, 0.6067], ["O", "8f", 0.2259, 0.2824, 0.7582]], "relaxed_in": "r²SCAN+U (U = 2.4 eV on Ni)", "starting_structure": "a calculated one from the Alexandria database", "slab": {"atoms": 240, "thickness_A": 17.3, "surface_cell": {"a": 12.19, "b": 12.33, "gamma": 76.5}}}, "ground_state": {"method": "r²SCAN+U", "program": "dft", "energy_above_hull_meV_per_atom": 82, "magnetic_order": "antiferromagnetic"}, "notes_on_the_results": {"notes": ["HSE06 wasn't run on this slab, and so gives no band edges, but it gives the crystal a gap of 1.76 eV.", "The remaining notes are on the crystal's structure and ground state.", "The crystal has moments on Ag, which has no U, and in our tests on such compounds the gap in r²SCAN+U was typically a third of HSE06's."]}, "run_times": {"this_property": ["The learned potential PET-OMat, first guess at the structure, which DFT may not use (40 atoms): 19 s on 4 vCPUs (AMD EPYC).", "The learned potential PET-OMat, screening and relaxations of candidate slabs, 5 runs: from 14 s (at most 96 atoms) to 20 min (at most 200 atoms, 10 faces) on 16 vCPUs (AMD EPYC), summing to 41 min.", "r²SCAN+U relaxation in a fixed cell, 8 runs (spin-polarised, cell with vacuum): from 2.5 min (80 atoms, 8 k-points, 6 steps) to 6.9 min (240 atoms, 4 k-points, 6 steps) on 16 vCPUs, summing to 38 min.", "r²SCAN+U single point, 14 runs (spin-polarised): from 22 s (40 atoms, 90 k-points) to 13 min (200 atoms, 12 k-points, cell with vacuum) on 16 vCPUs, summing to 59 min.", "r²SCAN+U single point with band energies, 6 runs (spin-polarised): from 14 s (40 atoms, 48 k-points, bands at 1 k-point) to 19 min (240 atoms, 9 k-points, bands at 14 k-points, cell with vacuum) on 16 vCPUs, summing to 41 min.", "HSE06 single point with band energies (40 atoms, 20 k-points, bands at 5 k-points, spin-polarised): 88 s on 16 vCPUs (AMD EPYC).", "HSE06 single point, 3 runs (spin-polarised, cell with vacuum): from 5.9 min (80 atoms, 6 k-points) to 11 min (120 atoms, 4 k-points) on 16 vCPUs (AMD EPYC), summing to 27 min.", "Together these used 55 vCPU-hours.", "These runs were for 4 cuts of its faces together."]}}